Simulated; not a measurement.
{"formula": "RbZn2(BO3)Cl2", "space_group": "R32", "property": "point defect", "of": {"defect": "O vacancy"}, "method": {"name": "r²SCAN supercell at one k-point, searched from several starting structures in PBEsol, corrected for its size, and set against HSE06's band edges", "program": "VASP 6.6.1, with our DFT code for the band edges and the permittivity, and pydefect 0.10.1 for the correction", "known_error": "Seven anion vacancies' levels were 0.6 eV from measured ones on average; formation energies were 0.5 eV off for Schottky and Frenkel pairs, nearly all in halides, and a like calculation of neutral oxygen vacancies was 0.8 eV off."}, "notes": ["Charges from +2 to 0 were calculated, in a supercell of 54 atoms whose images lie 9.9 Å apart. There, at one mean-value k-point, away from Γ, VASP relaxed five defect structures with PBEsol, and then, with r²SCAN, the best at each charge that the defect held. A relaxation stops, often at its first step in the second functional, once it is predicted to gain under 4 meV more in the first or 8 meV in the second, and that gain is counted. One that runs out of steps may have up to 50 meV left. The size correction (after Kumagai and Oba) uses a static permittivity of 4.5 to 5.2 by axis.", "The remaining notes are on the crystal's structure and ground state.", "The gap in r²SCAN is typically 20 to 30% too narrow, by our tests."], "caution": "Some of these results are doubtful; see the notes after them.", "structure": {"cell": {"a": 4.972, "c": 27.379}, "sites": [["Rb", "3a", 0, 0, 0], ["Zn", "6c", 0, 0, 0.1926], ["B", "3b", 0, 0, 0.5], ["O", "9e", 0.7236, 0, 0.5], ["Cl", "6c", 0, 0, 0.275]], "relaxed_in": "r²SCAN", "starting_structure": "a calculated one from the Open Quantum Materials Database"}, "values": {"host_band_gap_eV": 5.61, "stable_charges": [2, 0], "further_charges_may_be_stable": true, "transition_levels": [{"charges": "+2/0", "above_valence_band_eV": 2.24, "below_conduction_band_eV": 3.36}], "formation_energy_with_fermi_level_at_valence_band_top_eV": {"+2": -2.39, "+1": 0.19, "0": 2.09}, "formation_energy_with_fermi_level_in_mid_gap_eV": 2.09, "growth_for_these_energies": {"favours_the_defect": "most", "chemical_potentials_from_elements_at_0_K_eV": {"O": -3.32}, "in_equilibrium_with": ["elemental Zn", "solid Zn₄B₆O₁₃ from the Materials Project", "solid Rb₂ZnCl₄ from the Materials Project"]}, "opposite_growth": {"chemical_potentials_from_elements_at_0_K_eV": {"O": -1.1}, "in_equilibrium_with": ["O₂ gas at 1000 K and 1 bar"], "adds_to_formation_energy_eV": 2.22}, "capture_of_a_carrier": {"charge_before": 2, "captures": "electron", "zero_phonon_line_eV": 3.02, "relaxation_energy_eV": 1.78, "mean_phonon_energy_meV": 27, "huang_rhys_factor": 67.3, "classical_barrier_to_nonradiative_capture_eV": 0.22, "emission_peak_if_radiative_eV": 1.24, "emission_width_at_300_K_eV": 0.75}}, "ground_state": {"method": "r²SCAN", "program": "our DFT code", "energy_above_hull_meV_per_atom": 0, "magnetic_order": "none"}, "notes_on_the_results": {"notes": ["Aligned by the mean electrostatic potential, HSE06's valence-band top lies 0.90 eV below r²SCAN's, and its conduction-band bottom 0.34 eV above r²SCAN's, whose gap is 4.37 eV with the supercell's settings. Unless it is said below, a deep level stays put while those edges move, so its depth changes by that edge's shift.", "The level (+2/0) takes more than one electron at once (negative U), and there the charge +1 lies 0.34 eV higher.", "At a charge of +2, its nearest B (at first 1.37 Å away) moves about 0.6 Å outwards. At a charge of 0, its nearest B (at first 1.37 Å away) moves about 0.15 Å inwards.", "At a charge of +2 the defect can capture an electron from the conduction-band bottom, which frees 3.02 eV. The atoms then move, by 8.9 amu^½ Å in mass-weighted distance, and give 1.78 eV to phonons, so the emission peaks at 1.24 eV. Of that relaxation, 0.31 eV is the correction for the cell's size, mostly for the ions' polarisation beyond it. The motion and its forces are only those within the cell. By the forces that set off that motion, the phonons' mean energy is 27 meV, and so the Huang–Rhys factor is 67. That makes the band 0.51 eV wide at half its height in the cold, and 0.75 eV at 300 K. The two states' parabolas cross 0.22 eV up, which is the classical barrier to capture without light. Any error in HSE06's gap passes into these energies. This capture is at the level (+2/+1), 2.58 eV above the valence-band top and 3.02 eV below the conduction-band bottom. That isn't among the levels above, since the state at a charge of +1 misses being stable by 0.34 eV where it comes nearest. In that state, with one unpaired electron and 67% of the atoms' spin on one B, two Zn and two O, its nearest B (at first 1.37 Å away) moves about 0.1 Å outwards. Stiff modes rule the phonons' mean energy, so the Huang–Rhys factor is a lower bound. In our tests in GaN, this method's emission peaks were 0.15 to 0.9 eV too low.", "No run was made at a negative charge, since the search stops where PBEsol shows no level of the defect's own for more electrons, so such a state isn't ruled out.", "With the Fermi level at the valence-band top, Cl on O's site and a distant vacancy of Cl together cost 0.7 eV less, so there this vacancy may turn into such a pair.", "Cl₂ and O₂ are taken as no richer than at 1000 K and 1 bar, and all else is at 0 K. With the Fermi level less than 1.20 eV above the valence-band top its energy is below zero, so it would form until it had pushed the Fermi level back.", "HSE06 often makes so wide a gap too narrow, by a few tenths of an eV or, in the widest, by over 2 eV, so levels may lie further from one edge or both than is given, and one just inside the true gap may be missed. The edges' error also passes into the formation energies of charged states, and of those with a shallow or localised carrier."]}, "run_times": {"this_property": ["Our DFT code, r²SCAN single point (9 atoms, 49 k-points): 8 s on 4 vCPUs (AMD EPYC).", "Our DFT code, HSE06 single point with band energies (9 atoms, 32 k-points, bands at 1 k-point): 23 s on 16 vCPUs (AMD EPYC).", "Our DFT code, r²SCAN single point with band energies (9 atoms, 108 k-points, bands at 4 k-points): 10 s on 4 vCPUs (AMD EPYC).", "Our DFT code, r²SCAN DFPT Γ-point phonons, permittivity and Born charges with their ground state (9 atoms, 49 k-points, further k-points of its own for the field's response): 23 s on 16 vCPUs (AMD EPYC).", "pydefect, finite-size charge corrections, 8 runs: 2 to 3 s each on 4 vCPUs, summing to 17 s.", "Its runs, timed or not, include those on the perfect crystal, and any on an element, but not those behind its hull of competing phases."]}}